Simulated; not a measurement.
{"formula": "Ba6Pd2Cu", "space_group": "C2/m", "property": "one free layer's structure and bands, and the energy to peel it off the crystal", "method": {"name": "r²SCAN+rVV10", "program": "dft", "known_error": "Layers with moments or a Hubbard U are all but untested against measurement, and in our tests of r²SCAN+rVV10 on others its exfoliation energies lay within the wide scatter of measurements for three crystals and 35% under the one measurement for a fourth, and of gapless layers only graphene has been compared, whose work function it put 0.3 eV too low."}, "notes": ["The layer's values leave out spin–orbit coupling.", "The free layer keeps the order of spins that it has within the crystal, and no other was tried.", "r²SCAN can give a metal moments that the real one lacks, so the layer's may be false, and so may the bands that it has with them.", "The layer was relaxed with about 14 Å of vacuum between its images, keeping its symmetry, and wasn't tested for distortions or unstable vibrations. Its cell is converged to about 0.3% by its stress, with any steps made between relaxations in fixed cells.", "The space group and the ground state are the bulk crystal's, as are the sizes of the errors in the later notes, though their warnings about the method hold for the layer too."], "caution": "Some of these results are doubtful; see the notes after them.", "values": {"exfoliation_energy_meV_per_Å2": 32.4, "exfoliation_energy_meV_per_atom": 199, "layer_band_gap_eV": 0.0, "layer_states_at_fermi_level_per_eV_per_atom": 0.87, "layer_work_function_eV": 2.52, "layer_magnetic_order": "ferromagnetic", "layer_net_moment_μB_per_formula_unit": 0.8, "layer_thickness_between_outermost_nuclei_Å": 3.36, "layer_strain_when_freed_percent": 0.4, "layer_spacing_in_the_crystal_Å": 7.28, "shortest_contact_between_layers_Å": 4.6}, "structure": {"free_layer": {"layer_group_in_its_standard_setting": "c2/m11", "cell": {"a": 4.628, "b": 12.256, "gamma": 100.88}, "columns": ["element", "x", "y", "height_Å"], "atoms": [["Ba", 0.8868, 0.7735, -1.678], ["Ba", 0.2223, 0.4445, -1.669], ["Ba", 0.5576, 0.1152, -1.669], ["Ba", 0.4424, 0.8848, 1.669], ["Ba", 0.7777, 0.5555, 1.669], ["Ba", 0.1132, 0.2265, 1.678], ["Pd", 0.3333, 0.6667, -0.002], ["Pd", 0.6667, 0.3333, 0.002], ["Cu", 0.0, 0.0, 0.0]], "relaxed_in": "r²SCAN+rVV10"}, "bulk_crystal": {"cell": {"a": 19.697, "b": 4.612, "c": 9.033, "beta": 101.29}, "sites": [["Ba", "4i", 0.1661, 0, 0.095], ["Ba", "4i", 0.1698, 0, 0.5737], ["Ba", "4i", 0.4955, 0, 0.7522], ["Pd", "4i", 0.3337, 0, 0.6678], ["Cu", "2a", 0, 0, 0]], "relaxed_in": "r²SCAN+rVV10", "starting_structure": "a calculated one from the Alexandria database"}}, "ground_state": {"method": "r²SCAN+rVV10", "program": "dft", "energy_above_hull_meV_per_atom": 40, "magnetic_order": "ferromagnetic", "kind_of_order_is_decided_in_this_method": false}, "notes_on_the_results": {"notes": ["Those differ slightly, which adds to the error of any difference between the runs, and can by itself fail a check.", "The shortest contact between the crystal's layers is Ba–Ba, which may be partly a chemical bond, unlike those in the van der Waals crystals of our tests.", "The remaining notes are on the crystal's structure and ground state.", "The magnetic order is undecided, since no order with opposed spins was tried. DFT often gives a metal weak moments that the real one lacks, so this one's may not be real."]}, "run_times": {"this_property": ["r²SCAN+rVV10 single point, 8 runs (9 atoms, 540 k-points, spin-polarised): 2.3 to 4.2 min each on 16 vCPUs (AMD EPYC), summing to 24 min.", "r²SCAN+rVV10 single point, 2 runs (9 atoms, 60 k-points, spin-polarised, cell with vacuum): 2.1 to 13 min each on 16 vCPUs (AMD EPYC).", "r²SCAN+rVV10 relaxation in a fixed cell, 5 runs (9 atoms, 60 k-points, spin-polarised, cell with vacuum): from 3.0 min (3 steps) to 5.3 min (4 steps) on 16 vCPUs (AMD EPYC), summing to 20 min.", "r²SCAN+rVV10 single point with band energies (9 atoms, 60 k-points, bands at 98 k-points, spin-polarised, cell with vacuum): 2.4 min on 16 vCPUs (AMD EPYC).", "Together these used 16 vCPU-hours."]}}